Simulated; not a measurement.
{"formula": "KNaTiS3", "space_group": "Cmcm", "property": "effective masses", "method": {"name": "r²SCAN+rVV10 without spin–orbit coupling or phonons, as the bare bands' conductivity masses, averaged over each edge's carriers at 300 K", "program": "The DFT code and BoltzTraP2 26.3.1", "known_error": "In our tests against HSE06 with spin–orbit coupling, r²SCAN's mean masses were 8% off for the electrons of 12 semiconductors and 13% off for the holes of nine, which were mostly too light."}, "notes": ["A carrier's mass is the harmonic mean over directions.", "The distance to the next band is the least at one k-point, among the states within 0.1 eV of the edge.", "Coordinates of k are in the reciprocal axes of the conventional cell.", "The remaining notes are on the crystal's structure and ground state.", "The gap in r²SCAN+rVV10 is typically 20 to 30% too narrow, by our tests."], "values": {"electron_mass_mₑ": 0.91, "electron_masses_by_direction_mₑ": {"along c": 0.45, "along a": 1.0, "along b": 11}, "electron_density_of_states_mass_mₑ": 1.4, "effective_density_of_conduction_states_at_300_K_per_cm3": 4.3e+19, "conduction_bottom_at": "Γ", "distance_to_the_next_conduction_band_eV": 0.68, "hole_mass_mₑ": 1.3, "hole_masses_by_direction_mₑ": {"along c": 0.5, "along b": 3.1, "along a": 27}, "hole_density_of_states_mass_mₑ": 3.8, "effective_density_of_valence_states_at_300_K_per_cm3": 1.8e+20, "valence_top_at": "near k = (0.5, 0, 0)", "distance_to_the_next_valence_band_eV": 0.09}, "structure": {"cell": {"a": 7.067, "b": 13.02, "c": 6.606}, "sites": [["K", "4c", 0, 0.2385, 0.25], ["Na", "4c", 0, 0.5713, 0.25], ["Ti", "4c", 0, 0.9451, 0.25], ["S", "4c", 0, 0.7757, 0.25], ["S", "8e", 0.2237, 0, 0]], "relaxed_in": "r²SCAN+rVV10", "starting_structure": "a calculated one, made by putting other elements into a structure from the Materials Project or the Crystallography Open Database and relaxing it with the learned potential PET-OMat"}, "ground_state": {"method": "r²SCAN+rVV10", "program": "dft", "energy_above_hull_meV_per_atom": 39, "magnetic_order": "none"}, "run_times": {"this_property": ["r²SCAN+rVV10 single point with band energies, 6 runs (12 atoms, 36 k-points): from 5 s (bands at 189 k-points) to 17 s (bands at 320 k-points) on 16 vCPUs, summing to 53 s.", "r²SCAN+rVV10 single point with band energies (12 atoms, 36 k-points, bands at 1 k-point): 7 s on 4 vCPUs (Intel Xeon).", "BoltzTraP2, band interpolation and Boltzmann transport (12 atoms, 5 bands, 605 irreducible k-points): 14 s on 4 vCPUs (Intel Xeon).", "Together these used 16 vCPU-minutes."]}}